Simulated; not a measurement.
{"series": "Ions by the loss of X from Mn(O)X2, in the gas", "what_changes": "the ligand X", "about": "These values are gathered from the members' own records, and the series may have further members that aren't given here. A pair of members is compared in the methods that have both. The methods disagree on it if two put it in opposite orders, each by more than any stated margin, and it's otherwise too close to tell if one is within that margin. Signs are counted likewise. A percentage is null where the mean size is within the margin. Agreement between methods doesn't show that they're right.", "quantities": [{"quantity": "the threshold at 0 K of dissociative attachment, with the electron on what is lost, in eV", "methods_and_checks": ["A threshold is the least energy that an electron has to bring for the parts at rest, with no barrier or resonance calculated, and a negative one means that the step gives out energy. Single points in PySCF, in a triple-zeta basis with diffuse functions (quadruple zeta for CCSD(T)), on ωB97X-D3(BJ) structures, with a shared spin–orbit shift and, unless the value is vertical, zero-point energy. A member may never have been made. Each ion has the lowest form that any start reached. Other isomers weren't searched for, and may lie lower. Thresholds of attachment aren't checked against measurements."], "members": [{"member": "e⁻ + MnOF2 → MnOF + F⁻ (X = F)", "note": "CCSD(T) is unsure, since its triples move it by 0.78 eV for this value. In the reference determinant of CCSD(T), MnOF2 is a mixture of spins (⟨S²⟩ is 4.24, against 3.75 for a pure quartet), which makes CCSD(T) and B2GP-PLYP-D3(BJ) less sure. Its own record has more doubts.", "ωB97M-V": 0.66, "PBE0-D3(BJ)": 0.78, "r²SCAN-D4": 1.5, "B2GP-PLYP-D3(BJ)": 0.06, "CCSD(T)": 0.92}, {"member": "e⁻ + MnOCl2 → MnOCl + Cl⁻ (X = Cl)", "note": "CCSD(T) is unsure, since its triples move it by 0.84 eV for this value. In the reference determinant of CCSD(T), MnOCl2 is a mixture of spins (⟨S²⟩ is 4.33, against 3.75 for a pure quartet), which makes CCSD(T) and B2GP-PLYP-D3(BJ) less sure. Its own record has more doubts.", "ωB97M-V": -0.89, "PBE0-D3(BJ)": -0.69, "r²SCAN-D4": -0.02, "B2GP-PLYP-D3(BJ)": -1.22, "CCSD(T)": -0.59}, {"member": "e⁻ + MnOBr2 → MnOBr + Br⁻ (X = Br)", "note": "CCSD(T) is unsure, since its triples move it by 0.85 eV for this value. In the reference determinant of CCSD(T), MnOBr2 is a mixture of spins (⟨S²⟩ is 4.36, against 3.75 for a pure quartet), which makes CCSD(T) and B2GP-PLYP-D3(BJ) less sure. Its own record has more doubts.", "ωB97M-V": -1.21, "PBE0-D3(BJ)": -0.99, "r²SCAN-D4": -0.33, "B2GP-PLYP-D3(BJ)": -1.47, "CCSD(T)": -0.91}, {"member": "e⁻ + MnO(OH)2 → MnO(OH) + OH⁻ (X = OH, hydroxo)", "note": "CCSD(T) is unsure, since its triples move it by 0.80 eV for this value. In the reference determinant of CCSD(T), MnO(OH)2 is a mixture of spins (⟨S²⟩ is 4.18, against 3.75 for a pure quartet), which makes CCSD(T) and B2GP-PLYP-D3(BJ) less sure. Its own record has more doubts.", "ωB97M-V": 1.41, "PBE0-D3(BJ)": 1.56, "r²SCAN-D4": 2.18, "B2GP-PLYP-D3(BJ)": 0.92, "CCSD(T)": 1.63}], "agreement": {"margin": 0.05, "all methods": {"on_each_member's_sign": {"agree": 3, "disagree": 0, "too_close_to_tell": 1}, "on_each_pair's_order": {"agree": 6, "disagree": 0}}, "PBE0-D3(BJ) against ωB97M-V": {"on_each_member's_sign": {"agree": 4, "disagree": 0}, "on_each_pair's_order": {"agree": 6, "disagree": 0}, "mean_difference": 0.173, "mean_absolute_difference_as_percent_of_the_mean_size": 16.5, "mean_absolute_difference_in_changes_between_members_as_percent_of_their_mean_size": 3.7}, "r²SCAN-D4 against ωB97M-V": {"on_each_member's_sign": {"agree": 3, "disagree": 0, "too_close_to_tell": 1}, "on_each_pair's_order": {"agree": 6, "disagree": 0}, "mean_difference": 0.84, "mean_absolute_difference_as_percent_of_the_mean_size": 80.6, "mean_absolute_difference_in_changes_between_members_as_percent_of_their_mean_size": 3.8}, "B2GP-PLYP-D3(BJ) against ωB97M-V": {"on_each_member's_sign": {"agree": 4, "disagree": 0}, "on_each_pair's_order": {"agree": 6, "disagree": 0}, "mean_difference": -0.42, "mean_absolute_difference_as_percent_of_the_mean_size": 40.3, "mean_absolute_difference_in_changes_between_members_as_percent_of_their_mean_size": 12.5}, "CCSD(T) against ωB97M-V": {"on_each_member's_sign": {"agree": 4, "disagree": 0}, "on_each_pair's_order": {"agree": 6, "disagree": 0}, "mean_difference": 0.27, "mean_absolute_difference_as_percent_of_the_mean_size": 25.9, "mean_absolute_difference_in_changes_between_members_as_percent_of_their_mean_size": 3.0}}}, {"quantity": "the threshold at 0 K of dissociative ionisation, in eV", "methods_and_checks": ["A threshold is the least energy that an electron has to bring for the parts at rest, with no barrier or resonance calculated, and a negative one means that the step gives out energy. Single points in PySCF, in a triple-zeta basis with diffuse functions (quadruple zeta for CCSD(T)), on ωB97X-D3(BJ) structures, with a shared spin–orbit shift and, unless the value is vertical, zero-point energy. A member may never have been made. Each ion has the lowest form that any start reached. Other isomers weren't searched for, and may lie lower. The check that follows covers only the members that are marked as within it. On 16 measured thresholds of dissociative ionisation (of halomethanes, three hydrides and three carbonyls), ωB97M-V is off by a mean of 0.25 eV (2.1%), which passes the limit of 3% that was set beforehand, as do its trends."], "members": [{"member": "e⁻ + MnOF2 → MnOF⁺ + F + 2 e⁻ (X = F)", "note": "In the reference determinant of CCSD(T), MnOF2 is a mixture of spins (⟨S²⟩ is 4.24, against 3.75 for a pure quartet), which makes CCSD(T) and B2GP-PLYP-D3(BJ) less sure. In ωB97M-V, MnOF⁺ is a mixture of spins (⟨S²⟩ is 4.52, against 3.75 for a pure quartet), and no energy is corrected for that.", "ωB97M-V": 14.38, "PBE0-D3(BJ)": 14.33, "r²SCAN-D4": 14.69, "B2GP-PLYP-D3(BJ)": 14.1, "CCSD(T)": 14.6}, {"member": "e⁻ + MnOCl2 → MnOCl⁺ (rearranged) + Cl + 2 e⁻ (X = Cl)", "note": "MnOCl⁺ has 1 new O–Cl contact at a bonding distance (1.70 Å). So this value isn't comparable with an intact ion's. The methods disagree on the spin of MnOCl⁺: the quartet is lower in r²SCAN-D4, by up to 0.55 eV. The relaxed MnOCl⁺ is taken as the sextet in every method. CCSD(T) is unsure, since its triples move it by 0.90 eV for this value. Its own record has more doubts.", "ωB97M-V": 12.59, "PBE0-D3(BJ)": 12.79, "r²SCAN-D4": 13.71, "B2GP-PLYP-D3(BJ)": 12.17, "CCSD(T)": 12.91}, {"member": "e⁻ + MnOBr2 → MnOBr⁺ (rearranged) + Br + 2 e⁻ (X = Br)", "note": "MnOBr⁺ has 1 new O–Br contact at a bonding distance (1.83 Å). So this value isn't comparable with an intact ion's. CCSD(T) is unsure, since its triples move it by 0.87 eV for this value. In the reference determinant of CCSD(T), MnOBr2 is a mixture of spins (⟨S²⟩ is 4.36, against 3.75 for a pure quartet), which makes CCSD(T) and B2GP-PLYP-D3(BJ) less sure.", "ωB97M-V": 11.51, "PBE0-D3(BJ)": 11.82, "r²SCAN-D4": 12.72, "B2GP-PLYP-D3(BJ)": 11.18, "CCSD(T)": 11.85}, {"member": "e⁻ + MnO(OH)2 → MnO(OH)⁺ + OH + 2 e⁻ (X = OH, hydroxo)", "note": "In the reference determinant of CCSD(T), MnO(OH)2 is a mixture of spins (⟨S²⟩ is 4.18, against 3.75 for a pure quartet), which makes CCSD(T) and B2GP-PLYP-D3(BJ) less sure. In ωB97M-V, MnO(OH)⁺ is a mixture of spins (⟨S²⟩ is 4.38, against 3.75 for a pure quartet), and no energy is corrected for that.", "ωB97M-V": 12.6, "PBE0-D3(BJ)": 12.54, "r²SCAN-D4": 12.71, "B2GP-PLYP-D3(BJ)": 12.32, "CCSD(T)": 12.77}], "agreement": {"margin": 0.05, "all methods": {"on_each_member's_sign": {"agree": 4, "disagree": 0}, "on_each_pair's_order": {"agree": 4, "disagree": 1, "too_close_to_tell": 1}}, "PBE0-D3(BJ) against ωB97M-V": {"on_each_member's_sign": {"agree": 4, "disagree": 0}, "on_each_pair's_order": {"agree": 5, "disagree": 0, "too_close_to_tell": 1}, "mean_difference": 0.1, "mean_absolute_difference_as_percent_of_the_mean_size": 1.2, "mean_absolute_difference_in_changes_between_members_as_percent_of_their_mean_size": 15.8}, "r²SCAN-D4 against ωB97M-V": {"on_each_member's_sign": {"agree": 4, "disagree": 0}, "on_each_pair's_order": {"agree": 4, "disagree": 0, "too_close_to_tell": 2}, "mean_difference": 0.688, "mean_absolute_difference_as_percent_of_the_mean_size": 5.4, "mean_absolute_difference_in_changes_between_members_as_percent_of_their_mean_size": 47.7}, "B2GP-PLYP-D3(BJ) against ωB97M-V": {"on_each_member's_sign": {"agree": 4, "disagree": 0}, "on_each_pair's_order": {"agree": 5, "disagree": 0, "too_close_to_tell": 1}, "mean_difference": -0.328, "mean_absolute_difference_as_percent_of_the_mean_size": 2.6, "mean_absolute_difference_in_changes_between_members_as_percent_of_their_mean_size": 5.5}, "CCSD(T) against ωB97M-V": {"on_each_member's_sign": {"agree": 4, "disagree": 0}, "on_each_pair's_order": {"agree": 5, "disagree": 0, "too_close_to_tell": 1}, "mean_difference": 0.262, "mean_absolute_difference_as_percent_of_the_mean_size": 2.1, "mean_absolute_difference_in_changes_between_members_as_percent_of_their_mean_size": 7.1}}}, {"quantity": "the threshold at 0 K of dissociative attachment, with the electron on what remains, in eV", "methods_and_checks": ["A threshold is the least energy that an electron has to bring for the parts at rest, with no barrier or resonance calculated, and a negative one means that the step gives out energy. Single points in PySCF, in a triple-zeta basis with diffuse functions (quadruple zeta for CCSD(T)), on ωB97X-D3(BJ) structures, with a shared spin–orbit shift and, unless the value is vertical, zero-point energy. A member may never have been made. Each ion has the lowest form that any start reached. Other isomers weren't searched for, and may lie lower. Thresholds of attachment aren't checked against measurements."], "members": [{"member": "e⁻ + MnOF2 → MnOF⁻ + F (X = F)", "note": "CCSD(T) is unsure, since its triples move it by 0.65 eV for this value. The double hybrid lies 0.82 eV outside the other functionals' range for this value. Either side may be wrong, as where one determinant describes a species badly. Its own record has more doubts.", "ωB97M-V": 1.73, "PBE0-D3(BJ)": 1.76, "r²SCAN-D4": 2.45, "B2GP-PLYP-D3(BJ)": 0.91, "CCSD(T)": 1.85}, {"member": "e⁻ + MnOCl2 → MnOCl⁻ + Cl (X = Cl)", "note": "The double hybrid lies 0.63 eV outside the other functionals' range for this value. Either side may be wrong, as where one determinant describes a species badly. In the reference determinant of CCSD(T), MnOCl2 is a mixture of spins (⟨S²⟩ is 4.33, against 3.75 for a pure quartet), which makes CCSD(T) and B2GP-PLYP-D3(BJ) less sure.", "ωB97M-V": 0.1, "PBE0-D3(BJ)": 0.26, "r²SCAN-D4": 0.84, "B2GP-PLYP-D3(BJ)": -0.53, "CCSD(T)": 0.19}, {"member": "e⁻ + MnOBr2 → MnOBr⁻ + Br (X = Br)", "note": "In the reference determinant of CCSD(T), MnOBr2 is a mixture of spins (⟨S²⟩ is 4.36, against 3.75 for a pure quartet), which makes CCSD(T) and B2GP-PLYP-D3(BJ) less sure.", "ωB97M-V": -0.66, "PBE0-D3(BJ)": -0.39, "r²SCAN-D4": 0.2, "B2GP-PLYP-D3(BJ)": -1.13, "CCSD(T)": -0.49}, {"member": "e⁻ + MnO(OH)2 → MnO(OH)⁻ + OH (X = OH, hydroxo)", "note": "CCSD(T) is unsure, since its triples move it by 0.70 eV for this value. The double hybrid lies 0.73 eV outside the other functionals' range for this value. Either side may be wrong, as where one determinant describes a species badly. Its own record has more doubts.", "ωB97M-V": 1.17, "PBE0-D3(BJ)": 1.24, "r²SCAN-D4": 1.84, "B2GP-PLYP-D3(BJ)": 0.44, "CCSD(T)": 1.31}], "agreement": {"margin": 0.05, "all methods": {"on_each_member's_sign": {"agree": 2, "disagree": 2}, "on_each_pair's_order": {"agree": 6, "disagree": 0}}, "PBE0-D3(BJ) against ωB97M-V": {"on_each_member's_sign": {"agree": 4, "disagree": 0}, "on_each_pair's_order": {"agree": 6, "disagree": 0}, "mean_difference": 0.133, "mean_absolute_difference_as_percent_of_the_mean_size": 14.5, "mean_absolute_difference_in_changes_between_members_as_percent_of_their_mean_size": 9.8}, "r²SCAN-D4 against ωB97M-V": {"on_each_member's_sign": {"agree": 3, "disagree": 1}, "on_each_pair's_order": {"agree": 6, "disagree": 0}, "mean_difference": 0.748, "mean_absolute_difference_as_percent_of_the_mean_size": 81.7, "mean_absolute_difference_in_changes_between_members_as_percent_of_their_mean_size": 7.2}, "B2GP-PLYP-D3(BJ) against ωB97M-V": {"on_each_member's_sign": {"agree": 3, "disagree": 1}, "on_each_pair's_order": {"agree": 6, "disagree": 0}, "mean_difference": -0.662, "mean_absolute_difference_as_percent_of_the_mean_size": 72.4, "mean_absolute_difference_in_changes_between_members_as_percent_of_their_mean_size": 14.0}, "CCSD(T) against ωB97M-V": {"on_each_member's_sign": {"agree": 4, "disagree": 0}, "on_each_pair's_order": {"agree": 6, "disagree": 0}, "mean_difference": 0.13, "mean_absolute_difference_as_percent_of_the_mean_size": 14.2, "mean_absolute_difference_in_changes_between_members_as_percent_of_their_mean_size": 3.2}}}]}